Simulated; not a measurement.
{"formula": "MoRhPd", "space_group": "I4mm", "property": "orbital make-up of the electronic states", "method": {"name": "r²SCAN, with Löwdin's projections of the states", "program": "our DFT code", "known_error": "In our tests on 61 crystals, our DFT code and VASP agreed within 0.05 eV on a centre and 1 point on a share nine times in ten, but another choice of orbitals often changes a share by 10 to 60% of itself, and typically moves a centre by 0.1 eV, or by 0.3 for an early metal's d and 0.7 for a metal's p."}, "notes": ["Our DFT code projects the states on free atoms' orbitals, made orthogonal by Löwdin's method, and our own script averages over energy, so counts and shares are approximate.", "A shell's centre is the mean energy of the middle 80% of its filled states, over all its element's atoms, and its marks are the means around their 10% and 90% points. Its count includes its share of the bonds, so a formally empty shell has one too.", "Energies are from the Fermi level, and states are counted down to −12 eV, or −17 for Mo 4d. A shell may have gaps between its marks, so its centre is a mean and needn't be a level. Weight in a distant band can pull a mark far out, and the centre too.", "Densities of states are of both spins, and are converged to about 5%, except beside narrow peaks and in dips. Those at the Fermi level are averaged over about 0.1 eV, so beside a steep edge they take in its tail.", "The rest of the states lies in shells that aren't named, such as most elements' outer s, or in no orbital, as between the atoms. Most metals' empty p shells aren't projected on, so their neighbours' counts and shares take in part of that weight."], "values": {"filled_shells": {"Mo 4d": {"electrons_per_atom": 5.1, "centre_eV": -2.9, "lower_mark_eV": -5.3, "upper_mark_eV": -0.5}, "Rh 4d": {"electrons_per_atom": 8.2, "centre_eV": -2.87, "lower_mark_eV": -5.1, "upper_mark_eV": -0.8}, "Pd 4d": {"electrons_per_atom": 9.2, "centre_eV": -3.47, "lower_mark_eV": -5.3, "upper_mark_eV": -1.4}}, "states_at_the_fermi_level_per_eV_per_atom": 0.9, "mean_states_per_eV_per_atom_in_ranges_from_the_fermi_level": {"−1.5 to 0 eV": 1.05, "−0.3 to 0 eV": 0.88, "0 to 0.3 eV": 0.83, "0 to 1.5 eV": 0.76}, "shares_at_the_fermi_level_percent": {"Mo 4d": 42, "Rh 4d": 33, "Pd 4d": 15, "the rest": 9}, "states_at_the_fermi_level_per_eV_per_atom_of_its_element": {"Mo 4d": 1.14, "Rh 4d": 0.89, "Pd 4d": 0.41}}, "structure": {"cell": {"a": 2.742, "c": 11.681}, "sites": [["Mo", "2a", 0, 0, 0], ["Rh", "2a", 0, 0, 0.345], ["Pd", "2a", 0, 0, 0.669]], "relaxed_in": "r²SCAN", "starting_structure": "a calculated one from the Alexandria database"}, "ground_state": {"method": "r²SCAN", "program": "our DFT code", "energy_above_hull_meV_per_atom": 63, "magnetic_order": "none"}, "notes_on_the_results": {"notes": ["Within 1.5 eV of the Fermi level the density of states, per eV and atom and averaged over about 0.1 eV, is highest (1.58) at −1.25 eV. Within 1.5 eV of the Fermi level it is lowest (0.66) at +0.75 eV."]}, "run_times": {"this_property": ["Our DFT code, r²SCAN single point with density of states (3 atoms, 13×13×13 k-mesh, 24×24×24 k-mesh for the density of states): 49 s on 4 vCPUs (AMD EPYC)."]}}